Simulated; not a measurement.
{"material": "PdCu on 3C-SiC(110)", "family": "contacts to silicon carbide", "design": {"semiconductor": "3C-SiC", "face": "(110)", "contact": "PdCu"}, "name": "PdCu on 3C-SiC(110)", "semiconductor": "3C-SiC", "semiconductor_face": "(110)", "contact": "PdCu", "contact_structure": "relaxed from COD 9008813", "contact_space_group": "Pm-3m", "spin": "none, so any magnetic order is left out", "terminating_element": null, "segregated_element": null, "method": "Periodic cells of alternating semiconductor and contact, each with two interfaces and its own orientation of the contact, which takes the strain. The learned potential PET-MAD chose each cell's endings and arrangement. Our DFT code then relaxed all but the semiconductor's middle in r²SCAN (PAW, 480 eV). A barrier joins r²SCAN's Fermi level to the bulk's HSE06 band edges through the electrostatic potential in that middle, with spin–orbit coupling in the valence edge. It and the interface energy are means of the cell's two interfaces. The interface energy is against the bulk semiconductor and the strained contact, whose strain energy is the learned potential's, at the chemical potentials given, which are in the middle of any range that is left free, and against the pure element for any added atoms. That with no reservoir has each cell at the potentials that favour it least, of those that the two crystals allow. A relaxation has settled once its forces are under 0.12 eV/Å and the next step promises under 0.03 eV, or once they are under 0.35 eV/Å and two steps have gained under 0.03 eV.", "check_against_measurements": {"summary": "This method failed its comparison with measurements on such contacts. Against 8 published barriers of cleanly laid or reacted contacts on bare 6H-SiC, it was 0.39 eV off (root mean square), and 0.18 eV too high on average. Seven more, on oxygen-covered 3C-SiC, were 0.71 eV too low. Over all 15, the difference between two contacts was 0.51 eV off, which is worse than the 0.41 eV of predicting none, and had the right sign in only 12 of 23 pairs that differ by 0.2 eV or more. Most compounds, and interface energies, are unchecked. The calculated gaps are 0.11 to 0.14 eV under the measured ones in Hara's thesis (Kyoto University). So these values are this method's, and aren't known to be a real contact's.", "properties": {}}, "notes": ["every interface is clean and at 0 K; the search lets the outer 3 to 4 Å of each crystal mix, which for a reactive metal can take up most or all of the contact, as that may be only 11 Å thick", "the search is short and can miss the lowest arrangement, and the barriers have no image lowering or band bending", "the k-mesh is shifted to leave out the zone's centre, so states at a band's very edge aren't sampled; a negative barrier means that the Fermi level lies in the band, and its size is rough", "VASP supplied the band edges' small steps from the k-mesh to the true extrema, and the spin–orbit shift"], "caution": "Some of these results are doubtful; see the notes after them.", "electron_barrier_eV": 0.56, "hole_barrier_eV": 1.66, "hse06_band_gap_eV": 2.22, "interface_energy_J_per_m2": 0.93, "interface_energy_with_no_reservoir_J_per_m2": 1.48, "values_are": "means over the cells", "cells_without_a_result": 0, "barrier_standard_error_eV": 0.19, "barrier_standard_error_is": "from the 0.27 eV by which such a contact's cells usually scatter", "chemical_potentials_against_the_elements_eV": {"Si": -0.36, "C": -0.36, "Pd": -0.13, "Cu": -0.13}, "cells": [{"contact_face": "(100)", "contact_strains_percent": [3.3, -2.6], "area_angstrom2": 53.6, "formula": "C49Cu24Pd30Si56", "electron_barrier_eV": 0.74, "hole_barrier_eV": 1.49, "interface_energy_J_per_m2": 0.89, "rough_electron_barriers_at_the_semiconductors_upper_and_lower_faces_from_the_field_in_its_middle_eV": [0.88, 0.59], "k_mesh": [4, 4, 1], "largest_force_eV_per_angstrom": 0.084, "relaxation_settled": true, "thickest_mixed_layer_angstrom": 1.8, "contact_atoms": 54, "contact_atoms_over_3.6_angstrom_from_the_semiconductors": 31, "structure_from_the_learned_potential": {"lattice_angstrom": [[6.157, 0.0, 0.0], [0.0, 8.707, 0.0], [-1.553, 0.658, 34.609]], "species": ["Pd", "Pd", "Pd", "Pd", "Pd", "Pd", "Cu", "Cu", "Cu", "Cu", "Cu", "Cu", "Pd", "Pd", "Pd", "Pd", "Pd", "Pd", "Si", "Si", "Si", "Si", "C", "Si", "Si", "C", "C", "Si", "C", "Si", "C", "C", "C", "C", "Si", "Si", "Si", "Si", "C", "Si", "C", "Si", "C", "Si", "C", "Si", "C", "Si", "C", "Si", "C", "Si", "C", "Si", "C", "Si", "C", "Si", "C", "Si", "C", "Si", "C", "Si", "C", "Si", "C", "Si", "C", "Si", "C", "Si", "C", "Si", "C", "Si", "C", "Si", "C", "Si", "C", "Si", "C", "Si", "C", "Si", "C", "Si", "C", "Si", "C", "Si", "C", "Si", "C", "Si", "C", "Si", "C", "Si", "C", "Si", "C", "C", "Si", "Si", "Si", "C", "Si", "C", "C", "C", "C", "Si", "Si", "C", "C", "Si", "Si", "Si", "Pd", "Si", "Si", "Pd", "Pd", "Pd", "Pd", "Pd", "Si", "Cu", "Cu", "Cu", "Cu", "Cu", "Cu", "Pd", "Pd", "Pd", "Pd", "Pd", "Pd", "Cu", "Cu", "Cu", "Cu", "Cu", "Cu", "Pd", "Pd", "Pd", "Pd", "Pd", "Pd", "Cu", "Cu", "Cu", "Cu", "Cu", "Cu"], "cartesian_positions_angstrom": [[1.559, 0.864, -14.482], [1.56, 6.796, -14.465], [4.607, 3.764, -14.404], [1.556, 3.73, -14.418], [4.605, 0.794, -14.367], [4.606, 6.795, -14.357], [3.006, 5.367, -13.001], [0.081, 5.375, -13.02], [6.162, 2.143, -12.932], [3.081, 2.148, -12.909], [0.198, 8.235, -12.754], [2.88, 8.235, -12.732], [4.631, 3.812, -11.701], [1.536, 3.724, -11.618], [4.622, 6.884, -11.458], [1.543, 6.336, -10.868], [4.622, 1.167, -10.848], [1.536, 1.116, -10.819], [6.145, 8.242, -10.149], [3.093, 8.247, -10.149], [3.071, 4.397, -9.982], [0.017, 4.407, -9.973], [4.619, 5.431, -9.888], [4.619, 2.194, -8.594], [1.54, 2.162, -8.563], [3.057, 3.28, -8.474], [0.023, 3.28, -8.47], [1.538, 6.558, -8.428], [6.132, 7.585, -8.393], [4.617, 6.492, -8.376], [3.102, 7.585, -8.394], [4.618, 1.117, -6.989], [1.54, 1.093, -6.975], [1.54, 5.419, -6.93], [6.151, 0.026, -6.933], [3.086, 0.025, -6.934], [0.002, 4.333, -6.911], [3.078, 4.332, -6.912], [4.618, 5.407, -6.874], [4.618, 6.534, -5.371], [3.075, 3.252, -5.384], [4.618, 2.174, -5.402], [3.082, 7.632, -5.393], [1.54, 6.54, -5.389], [6.161, 3.252, -5.383], [1.54, 2.168, -5.398], [6.155, 7.632, -5.393], [0.0, 0.0, -3.848], [4.618, 5.442, -3.848], [0.0, 4.354, -3.848], [4.618, 1.088, -3.848], [3.079, 0.0, -3.848], [1.539, 5.442, -3.848], [3.079, 4.354, -3.848], [1.539, 1.088, -3.848], [1.539, 2.177, -2.309], [0.0, 7.619, -2.309], [1.539, 6.531, -2.309], [0.0, 3.265, -2.309], [4.618, 2.177, -2.309], [3.079, 7.619, -2.309], [4.618, 6.531, -2.309], [3.079, 3.265, -2.309], [3.079, 4.354, -0.77], [1.539, 1.088, -0.77], [3.079, 0.0, -0.77], [1.539, 5.442, -0.77], [6.157, 4.354, -0.77], [4.618, 1.088, -0.77], [6.157, 0.0, -0.77], [4.618, 5.442, -0.77], [4.618, 6.531, 0.77], [3.079, 3.265, 0.77], [4.618, 2.177, 0.77], [3.079, 7.619, 0.77], [1.539, 6.531, 0.77], [0.0, 3.265, 0.77], [1.539, 2.177, 0.77], [0.0, 7.619, 0.77], [0.0, 0.0, 2.309], [4.618, 5.442, 2.309], [0.0, 4.354, 2.309], [4.618, 1.088, 2.309], [3.079, 0.0, 2.309], [1.539, 5.442, 2.309], [3.079, 4.354, 2.309], [1.539, 1.088, 2.309], [1.539, 2.177, 3.848], [0.0, 7.619, 3.848], [1.539, 6.531, 3.848], [0.0, 3.265, 3.848], [4.618, 2.177, 3.848], [3.079, 7.619, 3.848], [4.618, 6.531, 3.848], [3.079, 3.265, 3.848], [3.079, 4.362, 5.379], [1.535, 1.078, 5.381], [3.074, -0.002, 5.4], [1.539, 5.457, 5.391], [0.002, 4.357, 5.394], [4.62, 1.07, 5.377], [0.003, -0.008, 5.407], [4.622, 5.454, 5.383], [3.079, 3.224, 6.868], [4.616, 2.154, 6.903], [4.616, 6.557, 6.922], [1.54, 6.554, 6.937], [6.154, 3.229, 6.925], [1.542, 2.144, 6.939], [3.083, 7.632, 6.975], [6.157, 7.64, 6.998], [4.584, 5.397, 8.36], [1.541, 5.368, 8.382], [3.073, 4.264, 8.417], [6.126, 4.325, 8.451], [1.566, 1.099, 8.476], [4.618, 1.131, 8.479], [3.076, 0.032, 8.549], [0.024, 0.07, 8.591], [4.448, 2.441, 9.879], [1.98, 2.553, 10.026], [4.588, 6.106, 10.072], [1.544, 6.039, 10.112], [0.003, 7.62, 10.784], [3.066, 7.707, 10.854], [6.038, 4.276, 10.93], [3.107, 4.654, 11.292], [5.98, 1.54, 11.41], [3.162, 1.378, 11.814], [1.368, 6.014, 12.594], [4.754, 6.028, 12.679], [1.545, 3.007, 12.705], [1.459, 0.022, 12.753], [4.672, 8.617, 12.844], [4.569, 3.081, 12.836], [3.018, 4.543, 14.184], [3.017, 7.294, 14.236], [3.059, 1.526, 14.231], [0.035, 4.483, 14.204], [6.154, 1.548, 14.284], [0.049, 7.319, 14.35], [4.588, 0.055, 15.725], [4.608, 5.864, 15.731], [4.59, 3.082, 15.672], [1.55, 0.093, 15.783], [1.528, 5.85, 15.821], [1.543, 3.056, 15.729], [3.087, 7.318, 17.227], [3.095, 4.453, 17.261], [3.099, 1.581, 17.165], [6.128, 7.332, 17.242], [6.119, 4.436, 17.276], [6.118, 1.58, 17.175], [4.578, 0.119, 18.654], [4.595, 5.918, 18.792], [4.566, 2.957, 18.746], [1.559, 0.126, 18.609], [1.541, 5.911, 18.751], [1.57, 2.959, 18.694]]}, "structure_relaxed_in_r2scan": {"lattice_angstrom": [[6.157, 0.0, 0.0], [0.0, 8.707, 0.0], [-1.554, 0.666, 34.573]], "species": ["Pd", "Pd", "Pd", "Pd", "Pd", "Pd", "Cu", "Cu", "Cu", "Cu", "Cu", "Cu", "Pd", "Pd", "Pd", "Pd", "Pd", "Pd", "Si", "Si", "Si", "Si", "C", "Si", "Si", "C", "C", "Si", "C", "Si", "C", "C", "C", "C", "Si", "Si", "Si", "Si", "C", "Si", "C", "Si", "C", "Si", "C", "Si", "C", "Si", "C", "Si", "C", "Si", "C", "Si", "C", "Si", "C", "Si", "C", "Si", "C", "Si", "C", "Si", "C", "Si", "C", "Si", "C", "Si", "C", "Si", "C", "Si", "C", "Si", "C", "Si", "C", "Si", "C", "Si", "C", "Si", "C", "Si", "C", "Si", "C", "Si", "C", "Si", "C", "Si", "C", "Si", "C", "Si", "C", "Si", "C", "Si", "C", "C", "Si", "Si", "Si", "C", "Si", "C", "C", "C", "C", "Si", "Si", "C", "C", "Si", "Si", "Si", "Pd", "Si", "Si", "Pd", "Pd", "Pd", "Pd", "Pd", "Si", "Cu", "Cu", "Cu", "Cu", "Cu", "Cu", "Pd", "Pd", "Pd", "Pd", "Pd", "Pd", "Cu", "Cu", "Cu", "Cu", "Cu", "Cu", "Pd", "Pd", "Pd", "Pd", "Pd", "Pd", "Cu", "Cu", "Cu", "Cu", "Cu", "Cu"], "cartesian_positions_angstrom": [[1.568, 0.872, -14.464], [1.568, 6.795, -14.433], [4.599, 3.768, -14.409], [1.561, 3.737, -14.417], [4.596, 0.814, -14.37], [4.6, 6.8, -14.353], [3.026, 5.348, -13.006], [0.059, 5.354, -13.04], [6.158, 2.162, -12.942], [3.084, 2.167, -12.907], [0.175, 8.237, -12.772], [2.9, 8.238, -12.734], [4.632, 3.81, -11.694], [1.531, 3.735, -11.635], [4.626, 6.851, -11.463], [1.535, 6.344, -10.891], [4.622, 1.168, -10.838], [1.538, 1.125, -10.812], [6.15, 8.227, -10.151], [3.088, 8.228, -10.152], [3.075, 4.38, -9.989], [0.009, 4.39, -9.977], [4.616, 5.438, -9.869], [4.62, 2.186, -8.597], [1.54, 2.149, -8.555], [3.055, 3.272, -8.476], [0.026, 3.273, -8.472], [1.538, 6.559, -8.436], [6.135, 7.59, -8.391], [4.617, 6.507, -8.372], [3.1, 7.59, -8.393], [4.618, 1.121, -6.983], [1.54, 1.092, -6.966], [1.54, 5.42, -6.931], [6.15, 0.026, -6.928], [3.086, 0.026, -6.929], [0.003, 4.332, -6.911], [3.077, 4.331, -6.913], [4.618, 5.408, -6.875], [4.618, 6.532, -5.372], [3.075, 3.255, -5.382], [4.618, 2.178, -5.404], [3.082, 7.629, -5.392], [1.54, 6.539, -5.393], [6.161, 3.255, -5.381], [1.54, 2.169, -5.4], [6.155, 7.629, -5.391], [0.0, 0.0, -3.848], [4.618, 5.442, -3.848], [0.0, 4.354, -3.848], [4.618, 1.088, -3.848], [3.079, 0.0, -3.848], [1.539, 5.442, -3.848], [3.079, 4.354, -3.848], [1.539, 1.088, -3.848], [1.539, 2.177, -2.309], [0.0, 7.619, -2.309], [1.539, 6.531, -2.309], [0.0, 3.265, -2.309], [4.618, 2.177, -2.309], [3.079, 7.619, -2.309], [4.618, 6.531, -2.309], [3.079, 3.265, -2.309], [3.079, 4.354, -0.77], [1.539, 1.088, -0.77], [3.079, 0.0, -0.77], [1.539, 5.442, -0.77], [6.157, 4.354, -0.77], [4.618, 1.088, -0.77], [6.157, 0.0, -0.77], [4.618, 5.442, -0.77], [4.618, 6.531, 0.77], [3.079, 3.265, 0.77], [4.618, 2.177, 0.77], [3.079, 7.619, 0.77], [1.539, 6.531, 0.77], [0.0, 3.265, 0.77], [1.539, 2.177, 0.77], [0.0, 7.619, 0.77], [0.0, 0.0, 2.309], [4.618, 5.442, 2.309], [0.0, 4.354, 2.309], [4.618, 1.088, 2.309], [3.079, 0.0, 2.309], [1.539, 5.442, 2.309], [3.079, 4.354, 2.309], [1.539, 1.088, 2.309], [1.539, 2.177, 3.848], [0.0, 7.619, 3.848], [1.539, 6.531, 3.848], [0.0, 3.265, 3.848], [4.618, 2.177, 3.848], [3.079, 7.619, 3.848], [4.618, 6.531, 3.848], [3.079, 3.265, 3.848], [3.078, 4.361, 5.376], [1.538, 1.076, 5.378], [3.076, -0.004, 5.404], [1.538, 5.455, 5.393], [0.0, 4.358, 5.397], [4.622, 1.067, 5.373], [0.005, -0.01, 5.41], [4.62, 5.453, 5.387], [3.078, 3.225, 6.857], [4.614, 2.149, 6.891], [4.617, 6.553, 6.925], [1.545, 6.551, 6.939], [6.154, 3.229, 6.924], [1.539, 2.144, 6.93], [3.084, 7.634, 6.98], [6.156, 7.638, 7.002], [4.6, 5.389, 8.371], [1.563, 5.37, 8.392], [3.093, 4.25, 8.407], [6.158, 4.318, 8.459], [1.548, 1.096, 8.468], [4.597, 1.137, 8.475], [3.065, 0.034, 8.559], [0.005, 0.079, 8.589], [4.358, 2.445, 9.859], [1.901, 2.599, 10.011], [4.576, 6.102, 10.073], [1.548, 6.016, 10.127], [-0.003, 7.632, 10.795], [3.068, 7.709, 10.867], [6.017, 4.314, 10.97], [3.118, 4.647, 11.343], [5.915, 1.554, 11.399], [3.203, 1.406, 11.772], [1.364, 6.014, 12.6], [4.75, 6.025, 12.727], [1.536, 2.992, 12.703], [1.464, 0.078, 12.748], [4.665, 8.637, 12.879], [4.592, 3.104, 12.88], [2.996, 4.529, 14.202], [2.994, 7.304, 14.219], [3.063, 1.541, 14.219], [0.062, 4.494, 14.212], [6.166, 1.562, 14.285], [0.065, 7.338, 14.334], [4.591, 0.058, 15.694], [4.604, 5.88, 15.705], [4.604, 3.09, 15.667], [1.55, 0.111, 15.775], [1.535, 5.866, 15.824], [1.534, 3.049, 15.752], [3.096, 7.343, 17.205], [3.107, 4.462, 17.25], [3.113, 1.572, 17.148], [6.121, 7.352, 17.212], [6.109, 4.461, 17.263], [6.106, 1.568, 17.163], [4.592, 0.12, 18.658], [4.597, 5.943, 18.772], [4.575, 2.964, 18.721], [1.546, 0.126, 18.595], [1.538, 5.934, 18.717], [1.558, 2.967, 18.65]]}}, {"contact_face": "(110)", "contact_strains_percent": [3.3, 3.3], "area_angstrom2": 26.8, "formula": "C24Cu14Pd16Si29", "electron_barrier_eV": 0.39, "hole_barrier_eV": 1.83, "interface_energy_J_per_m2": 0.97, "rough_electron_barriers_at_the_semiconductors_upper_and_lower_faces_from_the_field_in_its_middle_eV": [0.28, 0.51], "k_mesh": [6, 6, 1], "largest_force_eV_per_angstrom": 0.055, "relaxation_settled": true, "thickest_mixed_layer_angstrom": 0.1, "contact_atoms": 30, "contact_atoms_over_3.6_angstrom_from_the_semiconductors": 20, "structure_from_the_learned_potential": {"lattice_angstrom": [[3.079, 4.354, 0.0], [-3.079, 4.354, 0.0], [1.542, 1.806, 36.838]], "species": ["Cu", "Cu", "Pd", "Pd", "Cu", "Cu", "Pd", "Pd", "Pd", "Si", "Si", "C", "C", "Si", "Si", "Si", "Si", "C", "C", "C", "C", "Si", "Si", "Si", "C", "Si", "C", "Si", "C", "Si", "C", "Si", "C", "Si", "C", "Si", "C", "Si", "C", "Si", "C", "Si", "C", "Si", "C", "Si", "C", "Si", "C", "Si", "C", "Si", "C", "Si", "C", "Si", "Si", "C", "C", "Si", "Si", "Pd", "Si", "Pd", "Pd", "Cu", "Cu", "Cu", "Cu", "Pd", "Pd", "Pd", "Pd", "Cu", "Cu", "Pd", "Pd", "Cu", "Cu", "Pd", "Pd", "Cu", "Cu"], "cartesian_positions_angstrom": [[-1.508, 5.91, -15.775], [1.51, 5.637, -15.697], [0.202, 7.984, -15.677], [-0.182, 3.541, -15.7], [1.539, 3.643, -13.976], [0.081, 1.357, -13.807], [-0.115, 5.7, -13.616], [0.162, 8.008, -12.158], [-0.14, 3.454, -12.138], [1.545, 5.944, -11.828], [-1.538, 6.205, -11.748], [1.525, 5.396, -9.995], [-1.524, 5.471, -9.978], [0.021, 0.026, -9.973], [-0.02, 4.343, -9.969], [1.533, 6.52, -8.487], [1.546, 2.196, -8.462], [0.011, 7.618, -8.47], [-0.011, 3.247, -8.462], [1.536, 5.436, -6.941], [-1.536, 5.448, -6.932], [-0.004, 4.352, -6.922], [0.005, 0.006, -6.924], [-1.538, 6.532, -5.385], [0.002, 7.62, -5.392], [-1.54, 2.174, -5.39], [-0.001, 3.263, -5.389], [-3.079, 4.354, -3.848], [-1.539, 5.442, -3.848], [0.0, 4.354, -3.848], [1.539, 5.442, -3.848], [-1.539, 6.531, -2.309], [0.0, 7.619, -2.309], [-1.539, 2.177, -2.309], [0.0, 3.265, -2.309], [-3.079, 4.354, -0.77], [-1.539, 5.442, -0.77], [0.0, 4.354, -0.77], [1.539, 5.442, -0.77], [-1.539, 6.531, 0.77], [0.0, 7.619, 0.77], [-1.539, 2.177, 0.77], [0.0, 3.265, 0.77], [-3.079, 4.354, 2.309], [-1.539, 5.442, 2.309], [0.0, 4.354, 2.309], [1.539, 5.442, 2.309], [-1.539, 6.531, 3.848], [0.0, 7.619, 3.848], [-1.539, 2.177, 3.848], [0.0, 3.265, 3.848], [-3.075, 4.364, 5.383], [-1.53, 5.429, 5.374], [-0.004, 4.342, 5.398], [1.529, 5.427, 5.395], [1.561, 2.178, 6.873], [-1.556, 2.17, 6.904], [0.002, 3.21, 6.907], [0.003, 7.643, 6.913], [0.072, 8.436, 8.651], [-0.039, 3.722, 8.722], [-1.318, 5.683, 8.995], [1.37, 5.713, 9.134], [1.592, 3.622, 10.48], [-1.588, 3.296, 10.505], [0.106, 1.337, 10.965], [-0.06, 5.607, 11.139], [0.046, 3.292, 12.748], [-0.03, 7.576, 12.796], [1.612, 5.432, 12.968], [-1.586, 5.372, 13.04], [-1.516, 3.192, 14.889], [1.531, 3.165, 14.905], [0.046, 5.365, 15.038], [-0.03, 0.974, 15.044], [1.604, 5.374, 17.083], [-1.587, 5.378, 17.043], [0.005, 3.246, 16.968], [0.011, 7.507, 16.976], [1.523, 3.211, 19.058], [-1.508, 3.193, 19.043], [0.03, 1.012, 19.204], [-0.013, 5.397, 19.005]]}, "structure_relaxed_in_r2scan": {"lattice_angstrom": [[3.079, 4.354, 0.0], [-3.079, 4.354, 0.0], [1.545, 1.815, 36.835]], "species": ["Cu", "Cu", "Pd", "Pd", "Cu", "Cu", "Pd", "Pd", "Pd", "Si", "Si", "C", "C", "Si", "Si", "Si", "Si", "C", "C", "C", "C", "Si", "Si", "Si", "C", "Si", "C", "Si", "C", "Si", "C", "Si", "C", "Si", "C", "Si", "C", "Si", "C", "Si", "C", "Si", "C", "Si", "C", "Si", "C", "Si", "C", "Si", "C", "Si", "C", "Si", "C", "Si", "Si", "C", "C", "Si", "Si", "Pd", "Si", "Pd", "Pd", "Cu", "Cu", "Cu", "Cu", "Pd", "Pd", "Pd", "Pd", "Cu", "Cu", "Pd", "Pd", "Cu", "Cu", "Pd", "Pd", "Cu", "Cu"], "cartesian_positions_angstrom": [[-1.513, 5.904, -15.75], [1.509, 5.621, -15.703], [0.207, 7.967, -15.694], [-0.2, 3.533, -15.706], [1.536, 3.623, -14.014], [0.056, 1.361, -13.805], [-0.089, 5.694, -13.598], [0.144, 8.02, -12.181], [-0.113, 3.446, -12.148], [1.522, 6.023, -11.772], [-1.527, 6.213, -11.723], [1.523, 5.395, -9.984], [-1.52, 5.462, -9.972], [0.018, 0.024, -9.985], [-0.016, 4.332, -9.977], [1.534, 6.523, -8.477], [1.548, 2.197, -8.463], [0.012, 7.621, -8.468], [-0.009, 3.247, -8.454], [1.538, 5.436, -6.932], [-1.536, 5.448, -6.927], [-0.003, 4.354, -6.927], [0.006, 0.007, -6.931], [-1.538, 6.533, -5.389], [0.002, 7.621, -5.389], [-1.54, 2.176, -5.392], [-0.001, 3.264, -5.386], [-3.079, 4.354, -3.848], [-1.539, 5.442, -3.848], [0.0, 4.354, -3.848], [1.539, 5.442, -3.848], [-1.539, 6.531, -2.309], [0.0, 7.619, -2.309], [-1.539, 2.177, -2.309], [0.0, 3.265, -2.309], [-3.079, 4.354, -0.77], [-1.539, 5.442, -0.77], [0.0, 4.354, -0.77], [1.539, 5.442, -0.77], [-1.539, 6.531, 0.77], [0.0, 7.619, 0.77], [-1.539, 2.177, 0.77], [0.0, 3.265, 0.77], [-3.079, 4.354, 2.309], [-1.539, 5.442, 2.309], [0.0, 4.354, 2.309], [1.539, 5.442, 2.309], [-1.539, 6.531, 3.848], [0.0, 7.619, 3.848], [-1.539, 2.177, 3.848], [0.0, 3.265, 3.848], [-3.069, 4.365, 5.388], [-1.529, 5.434, 5.368], [-0.003, 4.348, 5.4], [1.535, 5.424, 5.383], [1.559, 2.172, 6.883], [-1.546, 2.174, 6.893], [0.005, 3.218, 6.907], [0.009, 7.632, 6.91], [0.073, 8.424, 8.64], [-0.041, 3.758, 8.718], [-1.366, 5.672, 9.003], [1.382, 5.716, 9.124], [1.588, 3.634, 10.488], [-1.596, 3.281, 10.519], [0.096, 1.341, 10.972], [-0.065, 5.602, 11.122], [0.04, 3.272, 12.738], [-0.034, 7.573, 12.783], [1.591, 5.424, 12.975], [-1.583, 5.362, 13.019], [-1.522, 3.189, 14.88], [1.53, 3.182, 14.893], [0.02, 5.37, 15.04], [-0.013, 0.989, 15.023], [1.613, 5.379, 17.062], [-1.6, 5.386, 17.043], [0.001, 3.259, 16.971], [0.009, 7.508, 16.968], [1.536, 3.211, 19.06], [-1.524, 3.204, 19.049], [0.016, 1.027, 19.204], [-0.005, 5.39, 18.982]]}}], "notes_on_the_results": {"notes": ["in 1 of its 2 cells the two crystals have mixed, so the interface isn't abrupt: the barrier there is that of the mixed layer found, and not of the contact's own crystal and face, and the interface energy includes the heat of that reaction, as far as this thin cell and short search let it go", "the search could add or remove atoms at the chemical potentials given, as if from a reservoir, and the interface energy includes what that gained; had the two crystals been their only source, with pure elements left over, the same cells would give 1.48 J/m², or less if those elements reacted in turn"]}, "run_times": ["structure search with the learned potential PET-MAD, 3 runs (83 to 159 atoms): 382 to 695 s each on 16 vCPUs (AMD EPYC).", "r²SCAN relaxation in our DFT code, 2 runs (83 to 159 atoms): 96 to 195 s each on 16 vCPUs (AMD EPYC, Intel Xeon).", "r²SCAN single point in our DFT code (159 atoms): 597 s on 16 vCPUs (AMD EPYC).", "r²SCAN single point in our DFT code (83 atoms): 187 s on 16 vCPUs (Intel Xeon)."]}